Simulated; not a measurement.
{"formula": "Pb0.733La0.267Se", "space_group": "Fm-3m", "property": "random alloy", "of": {"alloy": "Pb1-xLaxSe", "x": 0.267}, "method": {"name": "r²SCAN+rVV10 on a special quasirandom cell of 60 atoms, at 0 K and without the entropy of mixing; the gap is HSE06's without spin–orbit coupling, from that cell's highest filled level to its lowest empty one", "program": "The DFT code, and icet 4.0 for the arrangement"}, "notes": ["The gap is that of one small arrangement, whose outermost levels may lie on a few atoms, so it can differ in a larger cell.", "Pb and La differ by an odd number of valence electrons. The cell has no spin and no defect to compensate that, where a real alloy may trap or compensate its carriers.", "Neither end member was found to have moments, and the cell was calculated without spin.", "Spin–orbit coupling is left out, which may narrow the gap.", "The distances are means over each shared site's 6 nearest atoms in the structure that is given, and leave out any bond that the cell has formed since.", "The formation energy is relative to double hcp La, fcc Pb and trigonal Se.", "Our list of phases has no other structure of this formula, so none was compared."], "caution": "Some of these results are doubtful; see the notes after them.", "structure": {"cell": {"a": 6.223}, "sites": [[{"Pb": 0.733, "La": 0.267}, "4a", 0, 0, 0], ["Se", "4b", 0.5, 0.5, 0.5]], "relaxed_in": "r²SCAN+rVV10", "starting_structure": "one between the relaxed PbSe and LaSe, both begun in the structure of PbSe, which is a measured one from the Crystallography Open Database"}, "values": {"band_gap_eV": 0.23, "mixing_energy_meV_per_atom": 20.0, "interaction_parameter_eV_per_shared_site": 0.205, "formation_energy_eV_per_atom": -1.077, "density_g_per_cm3": 7.42, "volume_Å3_per_atom": 29.97, "volume_above_vegards_law_percent": 4.9, "mean_lengths_of_the_given_structures_bonds_Å": {"Pb–Se": 3.18, "La–Se": 3.03}}, "ground_state": {"method": "r²SCAN+rVV10", "program": "dft", "energy_above_hull_meV_per_atom": 110}, "notes_on_the_results": {"notes": ["The cell didn't keep the structure that is given, since its atoms moved up to 0.9 Å from their sites and it was strained by 5%, so its values are those of a distorted form.", "Among measured and predicted phases the hull is of PbSe (Fm-3m), La2Se3 (Pnma) and Pb, and lies 90 meV per atom below the end members in this structure, from which the mixing energy is taken.", "The structure is the supercell's average, in PbSe's symmetry, and the atoms lie up to 0.93 Å from its sites. A learned potential took the relaxation's first steps, and DFT finished it."], "on_the_method": {"known_error": "In our tests on 27 semiconductors to which it gave under 1 eV, HSE06 missed the measured gap by 0.2 eV on average."}}, "run_times": {"this_property": ["r²SCAN+rVV10 single point, 8 runs (2 atoms): from 3 s (6×6×6 k-mesh, spin-polarised) to 8 s (5×5×5 k-mesh, spin-polarised) on 4 vCPUs (AMD EPYC), summing to 40 s.", "r²SCAN+rVV10 single point (60 atoms, 4×4×4 k-mesh): 5.4 min on 16 vCPUs (AMD EPYC).", "r²SCAN+rVV10 relaxation, 6 runs (2 atoms): from 7 s (9×9×9 k-mesh, 2 steps) to 13 s (7×7×7 k-mesh, spin-polarised, 8 steps) on 4 vCPUs (AMD EPYC), summing to 57 s.", "r²SCAN+rVV10 relaxation (60 atoms, 3×3×3 k-mesh, 2 steps): 2.6 min on 16 vCPUs (AMD EPYC).", "r²SCAN+rVV10 single point with band energies, 3 runs (2 atoms): from 3 s (7×7×7 k-mesh, bands at 73 k-points) to 6 s (9×9×9 k-mesh, bands at 132 k-points) on 4 vCPUs, summing to 12 s.", "r²SCAN+rVV10 single point with band energies, 3 runs (60 atoms, 18 k-points): from 2.6 min (bands at 15 k-points) to 6.2 min (bands at 60 k-points) on 16 vCPUs (AMD EPYC), summing to 14 min.", "r²SCAN+rVV10+SOC single point with band energies (2 atoms, 6×6×6 k-mesh, bands at 6 k-points): 4 s on 4 vCPUs (AMD EPYC 9R45).", "The learned potential PET-MAD, first guess at the structure, which DFT may not use (2 atoms): 12 s on 4 vCPUs (AMD EPYC).", "The learned potential PET-MAD, relaxations of the shaken end members, with the choice of their supercell (60 atoms): 30 s on 4 vCPUs (AMD EPYC).", "icet and the learned potential PET-MAD, search for a special quasirandom structure, and its relaxation to start DFT from (60 atoms): 48 s on 4 vCPUs (AMD EPYC).", "r²SCAN+rVV10 relaxation, unconverged, 4 runs (60 atoms, 3×3×3 k-mesh): from 7.8 min (6 steps) to 9.0 min (7 steps) on 16 vCPUs (AMD EPYC), summing to 34 min.", "HSE06 single point with band energies (60 atoms, 4 k-points, bands at 3 k-points): 7.1 min on 32 vCPUs (AMD EPYC).", "Together these used 19 vCPU-hours.", "Of these, the runs added for a random alloy's supercell (methods run: r²SCAN+rVV10, a learned potential, HSE06) used 19 vCPU-hours.", "A calculation may also rest on runs that weren't added for it.", "Its runs, timed or not, include those on its pure end members."]}}